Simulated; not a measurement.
{"formula": "Cs6BaBr8", "space_group": "R-3", "property": "spin–orbit splittings at the band edges", "method": {"name": "r²SCAN with spin–orbit coupling", "program": "dft", "known_error": "In our tests on 11 semiconductors with no atom heavier than tellurium, r²SCAN's split-off energies were typically 5% under the measured ones (in Carrier and Wei, arXiv:cond-mat/0403409), while its gaps are usually too narrow, and its spin splittings have had only one test against measurement (Sakano et al., arXiv:1205.3005)."}, "notes": ["The bands, and so the gap, were made self-consistent with spin–orbit coupling, with no atom moved.", "The crystal has an inversion, which with time reversal keeps every level twofold, so no band's spins are split.", "Coordinates of k are in the reciprocal axes of the conventional cell.", "The remaining notes are on the crystal's structure and ground state.", "The gap of a halide in r²SCAN+rVV10 is typically 25 to 35% too narrow, by our tests."], "values": {"r²SCAN_gap_without_the_coupling_eV": 4.85, "r²SCAN_gap_with_the_coupling_eV": 4.69, "valence_top_at": "zone-boundary point k = (0, 0, 1.5)", "conduction_bottom_at": "Γ", "valence_spin_splitting_meV": 0, "valence_spin_splitting_coefficient_α_eV_Å": 0, "conduction_spin_splitting_meV": 0, "conduction_spin_splitting_coefficient_α_eV_Å": 0}, "structure": {"cell": {"a": 10.485, "c": 21.04}, "sites": [["Cs", "18f", 0.0146, 0.4063, 0.9193], ["Ba", "3a", 0, 0, 0], ["Br", "6c", 0, 0, 0.3418], ["Br", "18f", 0.0075, 0.2565, 0.0844]], "relaxed_in": "r²SCAN+rVV10", "starting_structure": "a calculated one from the Alexandria database"}, "ground_state": {"method": "r²SCAN+rVV10", "program": "dft", "energy_above_hull_meV_per_atom": 52, "magnetic_order": "none"}, "notes_on_the_results": {"notes": ["Without the coupling, neither edge is a threefold level that lies clear of the other bands, so no split-off energy is given."]}, "run_times": {"this_property": ["r²SCAN single point, 2 runs (15 atoms): 6 s (3×3×3 k-mesh) and 16 s (4×4×4 k-mesh) on 4 vCPUs.", "r²SCAN single point with band energies, 2 runs (15 atoms, 3×3×3 k-mesh): 12 s (bands at 13 k-points) and 15 s (bands at 28 k-points) on 4 vCPUs.", "r²SCAN+SOC single point with band energies (15 atoms, 3×3×3 k-mesh, with a search for the band edges over many further k-points): 34 s on 16 vCPUs (Intel Xeon).", "Together these used 12 vCPU-minutes."]}}